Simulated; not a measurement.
{"formula": "Ag7NiF12", "space_group": "R-3", "property": "magnetic moments under pressure", "method": {"name": "r²SCAN+U (U = 2.4 eV on Ni), from cells of slightly less and more volume with the shape and atoms relaxed, at 0 K", "program": "dft", "known_error": "In our tests of r²SCAN on three strongly magnetic metals, the net moment's fall with pressure was within 12% of the measured one in two of them, but three times too small in YFe₂, and in 29 crystals whose d ln m/d ln V was 1 or more, another meta-GGA found no magnetic order in half, and typically differed by a factor of two in the rest."}, "notes": ["The remaining notes are on the crystal's structure and ground state.", "r²SCAN+U can choose the wrong magnetic order, or give one to a crystal that really has none."], "caution": "The crystal's structure or ground state is in some doubt; see the notes after the results.", "structure": {"cell": {"a": 15.493, "c": 5.869}, "sites": [["Ag", "3a", 0, 0, 0], ["Ag", "18f", 0.076, 0.2454, 0.5053], ["Ni", "3b", 0, 0, 0.5], ["F", "18f", 0.0467, 0.6031, 0.0202], ["F", "18f", 0.0458, 0.9247, 0.6967]], "relaxed_in": "r²SCAN+U (U = 2.4 eV on Ni)", "starting_structure": "a calculated one from the Alexandria database"}, "values": {"log_moment_slope_with_log_volume": 0.05, "hydrostatic_bulk_modulus_GPa": 22.5}, "ground_state": {"method": "r²SCAN+U", "program": "dft", "energy_above_hull_meV_per_atom": 93, "magnetic_order": "ferromagnetic"}, "notes_on_the_results": {"notes": ["With 2% less and more volume (steps of 0.02 in ln V), and the shape and atoms relaxed, in the same magnetic order, the pressure changes by +0.42 and −0.48 GPa, which is a bulk modulus of 22.5 GPa. Each 1% of volume changes a by 0.29% and c by 0.42%.", "The integral of the spin density's size, which is 0.27 μB per atom, changes by −0.09% when squeezed and by +0.10% when stretched, so d ln m/d ln V is 0.05. The net moment doesn't change.", "The remaining notes are on the crystal's structure and ground state.", "The ground state's Fermi level lies about 0.6 eV below a gap of about 1.5 eV, with 3 holes between them for every 20 atoms.", "The crystal comes out as a metal with its U, which suits insulators: a U favours moments, and an order of charges or orbitals that would open a gap can be missed."]}, "run_times": {"this_property": ["r²SCAN+U relaxation in a fixed cell, 7 runs (20 atoms, 250 k-points, spin-polarised): from 42 s (1 step) to 1.8 min (5 steps) on 16 vCPUs (AMD EPYC), summing to 8.1 min."]}}